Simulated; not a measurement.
{"formula": "ScNiGe2", "space_group": "R-3m", "property": "relaxed structure and formation energy", "method": {"name": "r²SCAN", "program": "dft", "known_error": "On alloys and other crystals with few anions or none in our tests, it missed measured formation enthalpies by 0.05 eV per atom and volumes by 1.5% on average. Its competing phases and elements may have used any of our builds. Put on one zero, their energies agreed within 0.13 meV per atom in nine of ten, but about one magnetic run in fifty ended in another state."}, "notes": ["A learned potential took the relaxation's first steps, and DFT finished it. No distortion of lower symmetry was looked for, except any that an order of spins or orbitals brings, so the crystal may be unstable against one.", "The hull is built from a list of measured and predicted phases of these elements, in the same method. Most of those were relaxed by a learned potential and then loosely by DFT, which in a few left the potential's cell as it was.", "In our tests the cohesive energies of 22 transition metals missed by 0.4 eV per atom on average, and a compound carries its elements' errors in proportion.", "The states at the Fermi level are averaged over about 0.1 eV.", "The formation energy is relative to hcp Sc (ferromagnetic in r²SCAN, unlike the real metal; the moments lower that metal by about 40 meV per Sc atom), ferromagnetic fcc Ni and diamond Ge."], "structure": {"cell": {"a": 3.902, "c": 14.636}, "sites": [["Sc", "3a", 0, 0, 0], ["Ni", "3b", 0, 0, 0.5], ["Ge", "6c", 0, 0, 0.2235]], "relaxed_in": "r²SCAN", "before_relaxation": {"source": "a calculated one from the Alexandria database", "space_group": "R-3m", "cell": {"a": 3.958, "c": 14.511}, "sites": [["Sc", "3a", 0, 0, 0], ["Ni", "3b", 0, 0, 0.5], ["Ge", "6c", 0, 0, 0.2241]]}}, "values": {"formation_energy_eV_per_atom": -0.566, "energy_above_hull_meV_per_atom": 72, "cohesive_energy_eV_per_atom": 4.68, "band_gap_eV": 0.0, "states_at_fermi_level_per_eV_per_atom": 0.36, "unenhanced_sommerfeld_coefficient_mJ_per_K2_per_mol_of_atoms": 0.84, "density_g_per_cm3": 6.43, "volume_Å3_per_atom": 16.08, "magnetic_order": "none", "dimensions_of_bonding": 3, "is_polar": false, "nearest_neighbours_Å": {"Ni–Ge": 2.4, "Sc–Ge": 2.77}, "neighbours": {"Sc": "6 Ge at 2.77 Å [octahedron]", "Ni": "6 Ge at 2.40 Å", "Ge": "3 Ni at 2.40 Å, 3 Sc at 2.77 Å and 3 Ge at 2.80 Å"}, "shortest_distances_of_other_pairs_Å": {"Sc–Ni": 3.32, "Sc–Sc": 3.9, "Ni–Ni": 3.9}, "lowest_mixture_of_other_formulas": [{"formula": "Sc3Ni4Ge4", "space_group": "Immm", "share_of_atoms": 0.458, "formation_energy_eV_per_atom": -0.764, "structure_is_from": "the Materials Project"}, {"formula": "Sc3Ni2Ge4", "space_group": "C2/m", "share_of_atoms": 0.375, "formation_energy_eV_per_atom": -0.767, "structure_is_from": "Alexandria"}, {"formula": "Ge", "share_of_atoms": 0.167}], "energy_above_that_mixture_meV_per_atom": 72}, "notes_on_the_results": {"notes": ["Another structure of this formula, one built by analogy with a form of LuNiGe₂, in space group Immm, lies 55 meV per atom below the crystal. That structure has a formation energy of −0.621 eV per atom and 16.1 Å³ per atom, and is listed with 16 atoms in its primitive cell. On its own mesh of k-points, that structure's gap is zero in r²SCAN.", "No lower state came from starting with parallel or opposed spins."]}, "run_times": {"relaxation_and_ground_state": ["The learned potential PET-OMat, first guess at the structure, which DFT may not use (4 atoms): 7 s on 4 vCPUs (AMD EPYC).", "r²SCAN single point, 8 runs: from 6 s (4 atoms, 675 k-points, light settings) to 19 s (8 atoms, 392 k-points, spin-polarised, light settings) on 4 vCPUs (Intel Xeon), summing to 80 s.", "r²SCAN single point, 2 runs (8 atoms, spin-polarised, light settings): 10 s (392 k-points) and 12 s (350 k-points) on 16 vCPUs (Intel Xeon).", "r²SCAN relaxation (4 atoms, 675 k-points, 6 steps): 16 s on 4 vCPUs (Intel Xeon).", "r²SCAN relaxation (4 atoms, 4,000 k-points, 5 steps): 29 s on 16 vCPUs (Intel Xeon).", "r²SCAN single point with band energies (4 atoms, 700 k-points, bands at 396 k-points): 15 s on 4 vCPUs (Intel Xeon).", "Together these used 21 vCPU-minutes."]}}